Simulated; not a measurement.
{"formula": "K3TmY2S6", "space_group": "C2/m", "property": "electric field gradients and quadrupole couplings", "method": {"name": "r²SCAN+rVV10", "program": "our DFT code", "known_error": "In our tests on 74 crystals, 83 quadrupole couplings of various elements lay typically 10% from the measured ones, and within 25% four times in five, though small ones can be far off."}, "notes": ["The gradients are for atoms at rest. Vzz is the tensor's principal value of largest size. A coupling is the size of eQVzz/h, for the isotope's tabulated quadrupole moment Q (Stone, IAEA, INDC(NDS)-0833, 2021). A site's number counts its element's sites in the structure's order.", "Any hyperfine field from the 4f moments of Tm is left out.", "The remaining notes are on the crystal's structure and ground state.", "Tm is calculated as trivalent, with its 4f electrons held in the core, so their moment and levels are left out. Its PAW file is pslibrary's, regenerated with an added f projector that was set by agreement with VASP.", "Tm's empty 4f level may really lie below the conduction band, and narrow the gap.", "The gap in r²SCAN+rVV10 is usually too narrow, unless a real 4f level lies inside it."], "structure": {"cell": {"a": 6.933, "b": 12.01, "c": 7.623, "beta": 107.66}, "sites": [["K", "2a", 0, 0, 0], ["K", "4g", 0, 0.3327, 0], ["Tm", "2d", 0, 0.5, 0.5], ["Y", "4h", 0, 0.1666, 0.5], ["S", "4i", 0.2384, 0, 0.7035], ["S", "8j", 0.2325, 0.3352, 0.7033]], "relaxed_in": "r²SCAN+rVV10", "starting_structure": "a calculated one from the Alexandria database"}, "values": {"sites": {"K1": {"Vzz_1e21_V_per_m2": -1.94, "asymmetry": 0.03, "Vzz_axis": "at 45° to its shortest bond (to S)", "isotope": "39K", "quadrupole_coupling_size_MHz": 2.83, "highest_NQR_line_MHz": 1.41}, "K2": {"Vzz_1e21_V_per_m2": -1.93, "asymmetry": 0.01, "Vzz_axis": "at 45° to its shortest bond (to S)", "isotope": "39K", "quadrupole_coupling_size_MHz": 2.82, "highest_NQR_line_MHz": 1.41}, "Tm": {"Vzz_1e21_V_per_m2": null}, "Y": {"Vzz_1e21_V_per_m2": 2.05, "asymmetry": 0.0}, "S1": {"Vzz_1e21_V_per_m2": 0.135, "asymmetry": 0.7, "isotope": "33S", "quadrupole_coupling_size_MHz": 0.227, "highest_NQR_line_MHz": 0.122}, "S2": {"Vzz_1e21_V_per_m2": 0.129, "asymmetry": 0.71, "isotope": "33S", "quadrupole_coupling_size_MHz": 0.216, "highest_NQR_line_MHz": 0.117}}}, "ground_state": {"method": "r²SCAN+rVV10", "program": "our DFT code", "energy_above_hull_meV_per_atom": 1, "magnetic_order_without_4f_moments": "none"}, "notes_on_the_results": {"notes": ["In 10²¹ V/m², Vzz comes out as +3.41 (asymmetry 0.01) at Tm. That isn't given as a value, since the 4f electrons are frozen as a round shell, which leaves out their own gradient."]}, "run_times": {"this_property": ["Our DFT code, r²SCAN+rVV10 single point with electric field gradients (12 atoms, 135 k-points): 10 s on 16 vCPUs (Intel Xeon)."]}}